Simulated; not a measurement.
{"formula": "Cd4TeSe3", "space_group": "R3m", "property": "point defect", "of": {"defect": "F on Te's site"}, "method": {"name": "r²SCAN+rVV10 supercell at one k-point, searched from several starting structures in PBEsol, corrected for its size, and set against HSE06's band edges", "program": "VASP 6.6.1, with our DFT code for the band edges and the permittivity, and pydefect 0.10.1 for the correction", "known_error": "Twenty donors' levels were 0.15 eV from measured ones on average, but the seven deeper than 0.1 eV were 0.4 off and the worst 1.4; formation energies were 0.5 eV off for Schottky and Frenkel pairs, nearly all in halides, and a like calculation of neutral oxygen vacancies was 0.8 eV off."}, "notes": ["Charges from +1 to −1 were calculated, in a supercell of 56 atoms whose images lie 11.6 Å apart. There, at one mean-value k-point, away from Γ, VASP relaxed nine defect structures with PBEsol, and then, with r²SCAN+rVV10, the best at each charge that the defect held. A relaxation stops, often at its first step in the second functional, once it is predicted to gain under 4 meV more in the first or 8 meV in the second, and that gain is counted. One that runs out of steps may have up to 50 meV left. The size correction (after Kumagai and Oba) uses a static permittivity of 9.8 to 10.0 by axis, from our DFT code's perturbation theory with r²SCAN. That functional gives this crystal a direct gap of only 0.53 eV, so the permittivity is a rough one, from a coarse k-mesh that avoids the points of high symmetry.", "F₂ is taken as no richer than at 1000 K and 1 bar, and all else is at 0 K.", "Only the nearest neighbours are listed, so longer bonds may be left out.", "The remaining notes are on the crystal's structure and ground state.", "The ground state's two gaps alone don't show whether spin–orbit coupling has inverted the bands.", "With spin–orbit coupling a gap in r²SCAN+rVV10 is usually too narrow, unless the bands are inverted, so it needn't be nearer the real one than the gap without."], "caution": "The crystal's structure or ground state is in some doubt; see the notes after the results.", "structure": {"cell": {"a": 4.388, "c": 42.991}, "sites": [["Cd", "3a", 0, 0, 0], ["Cd", "3a", 0, 0, 0.2419], ["Cd", "3a", 0, 0, 0.4943], ["Cd", "3a", 0, 0, 0.747], ["Te", "3a", 0, 0, 0.3074], ["Se", "3a", 0, 0, 0.0612], ["Se", "3a", 0, 0, 0.5559], ["Se", "3a", 0, 0, 0.8085]], "relaxed_in": "r²SCAN+rVV10", "starting_structure": "a calculated one from the Alexandria database"}, "values": {"host_band_gap_eV": 0.92, "stable_charges": [1, 0], "transition_levels": [{"charges": "+1/0", "above_valence_band_eV": 0.9, "below_conduction_band_eV": 0.02, "kind": "shallow donor"}], "formation_energy_with_fermi_level_at_valence_band_top_eV": {"+1": 0.01, "0": 0.91, "-1": 1.88}, "formation_energy_with_fermi_level_in_mid_gap_eV": 0.46, "growth_for_these_energies": {"favours_the_defect": "most", "chemical_potentials_from_elements_at_0_K_eV": {"F": -3.79, "Te": -1.03}, "in_equilibrium_with": ["the phases into which the crystal would decompose, in its place", "elemental Cd", "solid CdSe from the Materials Project", "solid CdF₂ from the Materials Project"]}}, "ground_state": {"method": "r²SCAN+rVV10", "program": "our DFT code", "energy_above_hull_meV_per_atom": 14, "magnetic_order": "none"}, "notes_on_the_results": {"notes": ["Aligned by the mean electrostatic potential, HSE06's valence-band top lies 0.22 eV below r²SCAN+rVV10's, and its conduction-band bottom 0.23 eV above r²SCAN+rVV10's, whose gap is 0.46 eV with the supercell's settings. These values leave out spin–orbit coupling, which narrows the ground state's gap by 0.26 eV. Unless it is said below, a deep level stays put while those edges move, so its depth changes by that edge's shift.", "The level (+1/0) is shallow: no deeper state of its electron was found by a search that began in PBEsol, and a hydrogen-like model with a calculated band mass of 0.11 free-electron masses binds it by roughly 0.015 eV. No negative state was found to be stable in the gap (though the crossing (+1/−1) lies only 0.02 eV inside the conduction band).", "At a charge of +1, it has 3 Cd at 2.33 Å, where Te had 4 Cd at 2.77 to 2.82 Å (of which 1 Cd is now 4.25 Å away), and lies 0.8 Å off the site.", "At a charge of −1 it or the atoms near it can rearrange, but the best such structure that was found misses being stable by 0.06 eV where it comes nearest: it has 4 Cd at 2.17 to 2.87 Å, where Te had 4 Cd at 2.77 to 2.82 Å, and lies 1.0 Å off the site, and 3 Cd atoms have moved 0.8 Å towards the defect's site.", "These energies put the crystal 14 meV per atom above its competing phases of other formulas, which is within the functional's error, so it is taken as level with them, which narrows the chemical potentials' range or fixes them.", "The remaining notes are on the crystal's structure and ground state.", "Another structure of this formula, one from the Materials Project in space group Pmm2, lies 6 meV per atom below the crystal.", "In r²SCAN+rVV10, a gap as narrow as this crystal's is often half the real one, or less."]}, "run_times": {"this_property": ["Our DFT code, r²SCAN single point, 2 runs (8 atoms): 10 s (49 k-points) and 12 s (196 k-points) on 4 vCPUs (AMD EPYC).", "Our DFT code, r²SCAN single point with band energies, 3 runs (8 atoms): from 11 s (100 k-points, bands at 4 k-points) to 22 s (98 k-points, bands at 59 k-points) on 4 vCPUs (AMD EPYC), summing to 45 s.", "Our DFT code, HSE06 single point (8 atoms, 100 k-points): 40 min on 16 vCPUs (AMD EPYC).", "Our DFT code, r²SCAN DFPT permittivity and Born charges with their ground state (8 atoms, 49 k-points): 7.3 min on 4 vCPUs (AMD EPYC).", "Our DFT code, r²SCAN DFPT Γ-point phonons with their ground state (8 atoms, 49 k-points): 9.7 min on 16 vCPUs (AMD EPYC).", "pydefect, finite-size charge corrections, 8 runs: 2 to 3 s each on 4 vCPUs, summing to 18 s.", "Its runs, timed or not, include those on the perfect crystal, and any on an element, but not those behind its hull of competing phases."]}}